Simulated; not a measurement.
{"formula": "Sc2MgFe", "space_group": "P4/mmm", "property": "plasma frequency and Fermi velocity", "method": {"name": "r²SCAN", "program": "The DFT code and BoltzTraP2 26.3.1", "known_error": "In our tests on 28 metals, its plasma frequencies missed the measured ones by 13% in the median and were mostly too high, most of all in the magnets Fe and FeSn, at 1.7 and 2.6 times the measured."}, "notes": ["BoltzTraP2 interpolated the bands from 1470 irreducible k-points. The sums over the Fermi surface are at 300 K, without spin–orbit coupling. The plasma frequency is Drude's, unscreened. All electrons are taken to have one mean free path λ, which isn't calculated. Correlations that make electrons heavier are left out.", "These are the figures of the magnetic order that is given, and can change much with that order.", "The remaining notes are on the crystal's structure and ground state.", "r²SCAN puts the magnetic metals Cr, Fe and Co too low in energy beside many of their compounds, so one that has been made can seem unstable, most of all where that element is among its competing phases.", "r²SCAN can give a metal moments that are too large, or that the real one lacks, and can choose the wrong order."], "values": {"plasma_frequency_eV": 3.87, "rms_fermi_velocity_1e5_m_per_s": 3.93, "resistivity_times_mean_free_path_1e-16_ohm_m2": 14.8, "lowest_plasma_frequency_eV": 3.23, "highest_plasma_frequency_eV": 4.16, "resistivity_times_mean_free_path_along_best_axis_1e-16_ohm_m2": 12.7, "resistivity_times_mean_free_path_along_worst_axis_1e-16_ohm_m2": 22.2, "spin_polarisation_of_current_percent": 60}, "structure": {"cell": {"a": 3.234, "c": 7.686}, "sites": [["Sc", "2g", 0, 0, 0.302], ["Mg", "1c", 0.5, 0.5, 0], ["Fe", "1d", 0.5, 0.5, 0.5]], "relaxed_in": "r²SCAN", "starting_structure": "a calculated one from the Alexandria database"}, "ground_state": {"method": "r²SCAN", "program": "dft", "energy_above_hull_meV_per_atom": 48, "magnetic_order": "ferromagnetic"}, "notes_on_the_results": {"notes": ["The plasma frequency is 4.16 eV in the ab plane and 3.23 along c, with a root mean square of 3.87.", "The resistivity times λ is 12.7 × 10⁻¹⁶ Ω m² in the ab plane and 22.2 along c, with a harmonic mean of 14.8.", "The mean plasma frequency is 3.46 eV for the majority spin and 1.74 eV for the minority spin, which add in squares. In these sums the two spins have 0.32 and 0.43 states per eV and atom, with root-mean-square velocities of 5.37 and 2.34 × 10⁵ m/s. With one relaxation time, the current's spin polarisation is 60%, in favour of the majority spin."]}, "run_times": {"this_property": ["r²SCAN single point with band energies, 7 runs (4 atoms, 2,700 k-points, spin-polarised): from 13 s (bands at 228 k-points) to 23 s (bands at 1,470 k-points) on 16 vCPUs (AMD EPYC), summing to 1.9 min.", "BoltzTraP2, band interpolation and Boltzmann transport, 4 runs (4 atoms, 8 bands): from 22 s (228 irreducible k-points) to 32 s (1,470 irreducible k-points) on 4 vCPUs (AMD EPYC), summing to 1.7 min.", "Together these used 37 vCPU-minutes."]}}